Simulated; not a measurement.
{"formula": "AgTaO3", "space_group": "R-3", "property": "Bader charges", "method": {"name": "r²SCAN, with Bader's analysis of the density", "program": "our DFT code", "known_error": "In our tests on over 100 crystals, our DFT code's and VASP's mean charges of an element differed by 0.01 e in the median, and by about 0.3 e at most, in perchlorates, where our DFT code's match a calculation with all the electrons."}, "notes": ["A Bader charge is not an oxidation state: in a salt it's usually smaller, and in an alloy it also counts how the atoms share the space.", "Our own script averages the atoms' charges, and gives any maximum of the density on a bond between two like atoms of a non-metal or metalloid to those atoms.", "The values leave out spin–orbit coupling.", "The remaining notes are on the crystal's structure and ground state.", "r²SCAN puts Cu's and Ag's filled d levels too high, so such a compound's gap is typically 0.8 to 1.5 eV too narrow, and can close."], "structure": {"cell": {"a": 5.355, "c": 16.424}, "sites": [["Ag", "6c", 0, 0, 0.1397], ["Ta", "6c", 0, 0, 0.3454], ["O", "18f", 0.0099, 0.3972, 0.9323]], "relaxed_in": "r²SCAN", "starting_structure": "a calculated one from the Open Quantum Materials Database"}, "values": {"mean_charges_e": {"Ag": 0.74, "Ta": 2.97, "O": -1.24}, "mean_basin_volumes_Å3": {"Ag": 18.2, "Ta": 9.3, "O": 13.5}}, "ground_state": {"method": "r²SCAN", "program": "our DFT code", "energy_above_hull_meV_per_atom": 23, "magnetic_order": "none"}, "notes_on_the_results": {"notes": ["The remaining notes are on the crystal's structure and ground state.", "The crystal lies 23 meV per atom above another structure of this formula, one from the Materials Project in space group R-3c."]}, "run_times": {"this_property": ["Our DFT code, r²SCAN single point with Bader charges (10 atoms, 320 k-points): 18 s on 4 vCPUs (Intel Xeon)."]}}